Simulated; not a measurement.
{"formula": "FrBa2Cr2F11", "space_group": "I4/mmm", "property": "altermagnetism and spin splitting", "method": {"name": "r²SCAN+U (U = 1 eV on Cr)", "program": "dft", "known_error": "Its classing of a given order agreed with a second analysis for all 137 antiferromagnets in our tests, so it is as sure as the calculated order and structure."}, "notes": ["The values leave out spin–orbit coupling.", "The remaining notes are on the crystal's structure and ground state.", "Nearly all the compounds of Fr from which the hull is built are copies of like elements' compounds, so a missing competing phase is likelier than usual.", "In our tests on five chlorides and bromides, the gap in r²SCAN with a U was up to 1.5 eV too narrow. We have tested no fluoride, whose gap may be several eV too narrow.", "r²SCAN+U can choose the wrong magnetic order, or give one to a crystal that really has none."], "values": {"is_altermagnet": false, "largest_spin_moment_within_a_sphere_μB": 2.39}, "structure": {"cell": {"a": 6.064, "c": 15.19}, "sites": [["Fr", "2a", 0, 0, 0], ["Ba", "4d", 0, 0.5, 0.25], ["Cr", "4e", 0, 0, 0.3728], ["F", "2b", 0, 0, 0.5], ["F", "4e", 0, 0, 0.2478], ["F", "16m", 0.2221, 0.2221, 0.3643]], "relaxed_in": "r²SCAN+U (U = 1 eV on Cr)", "starting_structure": "a guess, made by putting other elements into another crystal's structure, with its cell estimated from like compounds, by learned potentials and a fit to DFT's volumes"}, "ground_state": {"method": "r²SCAN+U", "program": "dft", "energy_above_hull_meV_per_atom": 0, "magnetic_order": "antiferromagnetic"}, "notes_on_the_results": {"notes": ["In the calculated order, spins are opposed in all of the Cr–Cr pairs at 3.86 Å. The real crystal's pattern can be another.", "It isn't an altermagnet, since an inversion takes one spin's atoms to the other's, which makes the two spins' bands the same at every k-point. None of the orders that were searched is one."]}}